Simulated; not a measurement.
{"series": "Permittivity and gap: perovskite SrTiO₃, as a (hkl) film at +3% biaxial strain", "what_changes": "the film's plane", "about": "These values are gathered from the members' own records, and the series may have further members that aren't given here. A pair of members is compared in the methods that have both. The methods disagree on it if two put it in opposite orders, each by more than any stated margin, and it's otherwise too close to tell if one is within that margin. Signs are counted likewise. A percentage is null where the mean size is within the margin. Agreement between methods doesn't show that they're right.", "quantities": [{"quantity": "1000 over the static permittivity normal to the film", "methods_and_checks": ["DFT in VASP at 0 K, in small ordered cells, from structures that the learned potential PET-MAD proposed. Each functional has its own relaxations. A ferroelectric cell's permittivity is that of one frozen domain. So a dopant or strain that makes it more polar can lower it here, and yet raise it at room temperature, by bringing the Curie point nearer. No such permittivity has a check against measurements. Of the checks against measurements that bear on such cells, r²SCAN+rVV10 passed 2 and missed 3, as the members' records say. Undoped SrTiO₃ is slightly ferroelectric here in r²SCAN+rVV10 and PBEsol, but not in the LDA, so a change that undoes this can raise its permittivity. The real crystal isn't polar even when cold, because of its ions' quantum motion, which is left out here."], "members": [{"member": "(001)", "note": "By formal charges, its ions' shifts give a polarisation in µC/cm² of 29.9 in r²SCAN+rVV10, 31.9 in PBEsol and 29.2 in the LDA. Its own record lists a doubt.", "r²SCAN+rVV10": 15.6, "PBEsol": 14.4, "LDA": 16.2}, {"member": "(110)", "note": "By formal charges, its ions' shifts give a polarisation in µC/cm² of 26.3 in r²SCAN+rVV10, 29 in PBEsol and 22.9 in the LDA. Its own record lists a doubt.", "r²SCAN+rVV10": 12.6, "PBEsol": 13.9, "LDA": 9.4}, {"member": "(111)", "note": "By formal charges, its ions' shifts give a polarisation in µC/cm² of 25.6 in r²SCAN+rVV10, 28.2 in PBEsol and 20.5 in the LDA. Its own record lists a doubt.", "r²SCAN+rVV10": 16.0, "PBEsol": 16.7, "LDA": 10.1}], "agreement": {"margin": 0.4, "all methods": {"on_each_member's_sign": {"agree": 3, "disagree": 0}, "on_each_pair's_order": {"agree": 2, "disagree": 1}}, "PBEsol against r²SCAN+rVV10": {"on_each_member's_sign": {"agree": 3, "disagree": 0}, "on_each_pair's_order": {"agree": 2, "disagree": 0, "too_close_to_tell": 1}, "mean_difference": 0.267, "mean_absolute_difference_as_percent_of_the_mean_size": 7.2, "mean_absolute_difference_in_changes_between_members_as_percent_of_their_mean_size": 73.5}, "LDA against r²SCAN+rVV10": {"on_each_member's_sign": {"agree": 3, "disagree": 0}, "on_each_pair's_order": {"agree": 2, "disagree": 0, "too_close_to_tell": 1}, "mean_difference": -2.83, "mean_absolute_difference_as_percent_of_the_mean_size": 21.9, "mean_absolute_difference_in_changes_between_members_as_percent_of_their_mean_size": 191.2}}}, {"quantity": "1000 over the mean static permittivity", "methods_and_checks": ["DFT in VASP at 0 K, in small ordered cells, from structures that the learned potential PET-MAD proposed. Each functional has its own relaxations. A ferroelectric cell's permittivity is that of one frozen domain. So a dopant or strain that makes it more polar can lower it here, and yet raise it at room temperature, by bringing the Curie point nearer. No such permittivity has a check against measurements. Of the checks against measurements that bear on such cells, r²SCAN+rVV10 passed 2 and missed 3, as the members' records say. Undoped SrTiO₃ is slightly ferroelectric here in r²SCAN+rVV10 and PBEsol, but not in the LDA, so a change that undoes this can raise its permittivity. The real crystal isn't polar even when cold, because of its ions' quantum motion, which is left out here."], "members": [{"member": "(001)", "note": "By formal charges, its ions' shifts give a polarisation in µC/cm² of 29.9 in r²SCAN+rVV10, 31.9 in PBEsol and 29.2 in the LDA. Its own record lists a doubt.", "r²SCAN+rVV10": 19.3, "PBEsol": 18.4, "LDA": 18.1}, {"member": "(110)", "note": "By formal charges, its ions' shifts give a polarisation in µC/cm² of 26.3 in r²SCAN+rVV10, 29 in PBEsol and 22.9 in the LDA. Its own record lists a doubt.", "r²SCAN+rVV10": 12.1, "PBEsol": 13.6, "LDA": 8.8}, {"member": "(111)", "note": "By formal charges, its ions' shifts give a polarisation in µC/cm² of 25.6 in r²SCAN+rVV10, 28.2 in PBEsol and 20.5 in the LDA. Its own record lists a doubt.", "r²SCAN+rVV10": 11.1, "PBEsol": 11.7, "LDA": 6.2}], "agreement": {"margin": 0.4, "all methods": {"on_each_member's_sign": {"agree": 3, "disagree": 0}, "on_each_pair's_order": {"agree": 3, "disagree": 0}}, "PBEsol against r²SCAN+rVV10": {"on_each_member's_sign": {"agree": 3, "disagree": 0}, "on_each_pair's_order": {"agree": 3, "disagree": 0}, "mean_difference": 0.4, "mean_absolute_difference_as_percent_of_the_mean_size": 7.1, "mean_absolute_difference_in_changes_between_members_as_percent_of_their_mean_size": 29.3}, "LDA against r²SCAN+rVV10": {"on_each_member's_sign": {"agree": 3, "disagree": 0}, "on_each_pair's_order": {"agree": 3, "disagree": 0}, "mean_difference": -3.13, "mean_absolute_difference_as_percent_of_the_mean_size": 22.1, "mean_absolute_difference_in_changes_between_members_as_percent_of_their_mean_size": 45.1}}}, {"quantity": "the permittivity between fields of ±1 MV/cm normal to the film", "methods_and_checks": ["DFT in VASP at 0 K, in small ordered cells, from structures that the learned potential PET-MAD proposed. Each functional has its own relaxations. Of the checks against measurements that bear on such cells, r²SCAN+rVV10 passed none and missed 1, as the members' records say."], "members": [{"member": "(001)", "note": "Its own record lists a doubt.", "r²SCAN+rVV10": 63.0, "PBEsol": 68.0, "LDA": 61.4}, {"member": "(110)", "note": "The field switches it in the LDA. Its own record lists a doubt.", "r²SCAN+rVV10": 246.0, "PBEsol": 77.6, "LDA": 221.0}, {"member": "(111)", "note": "The field switches it in the LDA. Its own record lists a doubt.", "r²SCAN+rVV10": 64.9, "PBEsol": 61.6, "LDA": 178.0}], "agreement": {"margin": 2.3, "all methods": {"on_each_member's_sign": {"agree": 3, "disagree": 0}, "on_each_pair's_order": {"agree": 2, "disagree": 1}}, "PBEsol against r²SCAN+rVV10": {"on_each_member's_sign": {"agree": 3, "disagree": 0}, "on_each_pair's_order": {"agree": 2, "disagree": 0, "too_close_to_tell": 1}, "mean_difference": -55.6, "mean_absolute_difference_as_percent_of_the_mean_size": 47.3, "mean_absolute_difference_in_changes_between_members_as_percent_of_their_mean_size": 94.8}, "LDA against r²SCAN+rVV10": {"on_each_member's_sign": {"agree": 3, "disagree": 0}, "on_each_pair's_order": {"agree": 2, "disagree": 0, "too_close_to_tell": 1}, "mean_difference": 28.8, "mean_absolute_difference_as_percent_of_the_mean_size": 37.4, "mean_absolute_difference_in_changes_between_members_as_percent_of_their_mean_size": 75.5}}}, {"quantity": "the gap, in eV", "methods_and_checks": ["DFT in VASP at 0 K, in small ordered cells, from structures that the learned potential PET-MAD proposed. Each functional has its own relaxations, but for the hybrids and any G₀W₀, which are on the r²SCAN+rVV10 structures. Of the checks against measurements that bear on such cells, HSE06 passed 1 and missed none, as the members' records say."], "members": [{"member": "(001)", "note": "Its own record lists a doubt.", "r²SCAN+rVV10": 2.79, "PBEsol": 2.44, "LDA": 2.35, "HSE06": 3.93, "dielectric-dependent hybrid": 4.02}, {"member": "(110)", "note": "Its own record lists a doubt.", "r²SCAN+rVV10": 2.62, "PBEsol": 2.33, "LDA": 2.15, "HSE06": 3.75, "dielectric-dependent hybrid": 3.79}, {"member": "(111)", "note": "Its own record lists a doubt.", "r²SCAN+rVV10": 2.58, "PBEsol": 2.25, "LDA": 2.1, "HSE06": 3.69, "dielectric-dependent hybrid": 3.74}], "agreement": {"margin": 0.02, "all methods": {"on_each_member's_sign": {"agree": 3, "disagree": 0}, "on_each_pair's_order": {"agree": 3, "disagree": 0}}, "PBEsol against r²SCAN+rVV10": {"on_each_member's_sign": {"agree": 3, "disagree": 0}, "on_each_pair's_order": {"agree": 3, "disagree": 0}, "mean_difference": -0.323, "mean_absolute_difference_as_percent_of_the_mean_size": 12.1, "mean_absolute_difference_in_changes_between_members_as_percent_of_their_mean_size": 28.6}, "LDA against r²SCAN+rVV10": {"on_each_member's_sign": {"agree": 3, "disagree": 0}, "on_each_pair's_order": {"agree": 3, "disagree": 0}, "mean_difference": -0.463, "mean_absolute_difference_as_percent_of_the_mean_size": 17.4, "mean_absolute_difference_in_changes_between_members_as_percent_of_their_mean_size": 19.0}, "HSE06 against r²SCAN+rVV10": {"on_each_member's_sign": {"agree": 3, "disagree": 0}, "on_each_pair's_order": {"agree": 3, "disagree": 0}, "mean_difference": 1.13, "mean_absolute_difference_as_percent_of_the_mean_size": 42.3, "mean_absolute_difference_in_changes_between_members_as_percent_of_their_mean_size": 14.3}, "dielectric-dependent hybrid against r²SCAN+rVV10": {"on_each_member's_sign": {"agree": 3, "disagree": 0}, "on_each_pair's_order": {"agree": 3, "disagree": 0}, "mean_difference": 1.19, "mean_absolute_difference_as_percent_of_the_mean_size": 44.6, "mean_absolute_difference_in_changes_between_members_as_percent_of_their_mean_size": 33.3}}}]}